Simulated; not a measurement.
{"formula": "CsNiCl3", "space_group": "P6_3/mmc", "property": "surface energy and band edges", "of": {"face": "(1 1 -2 0)", "termination": "half a plane of CsNiCl, with Cl at 1.65 Å beneath it as cut"}, "method": {"name": "r²SCAN+U+rVV10 (U = 2.4 eV on Ni) on a slab, with HSE06 for the band edges that are marked so", "program": "dft", "known_error": "Magnets with a gap are untested, and on ten faces of other crystals ionisation energies were on average 0.8 eV too low in r²SCAN and 0.4 eV off in HSE06, and up to 1.7 and 1.1 too low. No slab in those tests had a U."}, "notes": ["The slab was started in the crystal's magnetic order, and no other was tried at the face.", "The band edges are the crystal's own, and leave out the face's states in the gap.", "The moments are sizes, for each element's outermost atoms, however deep those lie. Each is within a sphere whose radius is about 0.4 of its atom's shortest bond, so a change in that bond at the face changes the value by that alone.", "The cut leaves half of one plane on each side, and a face that ends in a whole plane can have very different values.", "The cut breaks 16.5 Cs–Cl (3.56 to 3.68 Å) and 8.2 Ni–Cl (2.42 Å) bonds per nm², for the two new faces together.", "With a U, the d or f electrons at a face may have several states, and no other was sought.", "The slab is bare and stoichiometric. A learned potential (PET-OMat) chose its cut and starting positions, from which r²SCAN+U+rVV10 relaxed it, with its middle held. A reconstruction may have been missed.", "The remaining notes are on the crystal's structure and ground state.", "In our tests on five chlorides and bromides, the gap in r²SCAN with a U was up to 1.5 eV too narrow.", "r²SCAN+U+rVV10 can choose the wrong magnetic order, or give one to a crystal that really has none."], "structure": {"cell": {"a": 7.114, "c": 5.914}, "sites": [["Cs", "2c", "1/3", "2/3", 0.25], ["Ni", "2a", 0, 0, 0], ["Cl", "6h", 0.845, 0.69, 0.25]], "relaxed_in": "r²SCAN+U+rVV10 (U = 2.4 eV on Ni)", "starting_structure": "a measured one from the Crystallography Open Database", "slab": {"atoms": 60, "thickness_A": 21.3, "surface_cell": {"a": 5.91, "b": 12.32, "gamma": 90.0}}}, "values": {"surface_energy_J_per_m2": 0.51, "ionisation_energy_eV": 6.17, "electron_affinity_eV": 2.75, "ionisation_energy_hse06_eV": 6.68, "electron_affinity_hse06_eV": 2.21, "gap_at_face_eV": 2.33, "empty_surface_states_below_conduction_bottom_eV": 1.08, "tensile_surface_stress_averaged_over_directions_N_per_m": 0.1, "outer_atoms_move_out_from_slab_middle_A": {"Cs": -0.2, "Cl": 0.52, "Ni": -0.48}, "moment_within_spheres_of_topmost_atoms_μB": {"Ni": 1.62}, "their_moment_within_spheres_in_the_crystal_μB": {"Ni": 1.67}}, "ground_state": {"method": "r²SCAN+U+rVV10", "program": "dft", "energy_above_hull_meV_per_atom": 0, "magnetic_order": "antiferromagnetic"}, "notes_on_the_results": {"notes": ["Another cut of this face gives 0.32 J/m²."]}, "run_times": {"this_property": ["The learned potential PET-OMat, first guess at the structure, which DFT may not use (20 atoms): 8 s on 4 vCPUs (AMD EPYC).", "The learned potential PET-OMat, screening and relaxations of candidate slabs, 4 runs: from 59 s (at most 96 atoms, 1 face) to 6.2 min (at most 200 atoms, 3 faces) on 16 vCPUs (AMD EPYC), summing to 13 min.", "r²SCAN+U+rVV10 relaxation in a fixed cell, 8 runs (spin-polarised, cell with vacuum): from 20 s (20 atoms, 9 k-points, 4 steps) to 3.6 min (100 atoms, 3 k-points, 5 steps) on 16 vCPUs (AMD EPYC), summing to 13 min.", "r²SCAN+U+rVV10 single point, 13 runs (spin-polarised): from 12 s (40 atoms, 3 k-points, cell with vacuum) to 2.7 min (100 atoms, 8 k-points, cell with vacuum) on 16 vCPUs (AMD EPYC), summing to 12 min.", "r²SCAN+U+rVV10 single point, 2 runs (20 atoms, spin-polarised): 22 s (6 k-points, cell with vacuum) and 23 s (24 k-points) on 4 vCPUs (AMD EPYC).", "r²SCAN+U+rVV10 single point with band energies, 4 runs (spin-polarised, cell with vacuum): from 76 s (40 atoms, 12 k-points, bands at 22 k-points) to 7.8 min (100 atoms, 8 k-points, bands at 13 k-points) on 16 vCPUs (AMD EPYC), summing to 18 min.", "r²SCAN+U+rVV10 single point with band energies (20 atoms, 18 k-points, bands at 1 k-point, spin-polarised): 20 s on 4 vCPUs (AMD EPYC).", "HSE06 single point with band energies (20 atoms, 18 k-points, bands at 3 k-points, spin-polarised): 75 s on 16 vCPUs (AMD EPYC).", "HSE06 single point, 4 runs (spin-polarised, cell with vacuum): from 83 s (20 atoms, 6 k-points) to 6.6 min (60 atoms, 3 k-points) on 16 vCPUs (AMD EPYC), summing to 13 min.", "Together these used 19 vCPU-hours.", "These runs were for 4 cuts of its faces together."]}}